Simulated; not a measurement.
{"formula": "C12H11I2N2ORh", "space_group": "P-1", "property": "orbital make-up of the electronic states", "method": {"name": "r²SCAN+rVV10, with Löwdin's projections of the states", "program": "our DFT code", "known_error": "In our tests on 61 crystals, our DFT code and VASP agreed within 0.05 eV on a centre and 1 point on a share nine times in ten, but another choice of orbitals often changes a share by 10 to 60% of itself, and typically moves a centre by 0.1 eV, or by 0.3 for an early metal's d and 0.7 for a metal's p."}, "notes": ["Our DFT code projects the states on free atoms' orbitals, made orthogonal by Löwdin's method, and our own script averages over energy, so counts and shares are approximate.", "A shell's centre is the mean energy of the middle 80% of its filled states, over all its element's atoms, and its marks are the means around their 10% and 90% points. Its count includes its share of the bonds, so a formally empty shell has one too.", "What a shell has below the lowest energy that is counted, as in the 2s bands of N, O and F, is left out, so its count can be short.", "Energies are from the valence-band top, and states are counted down to −12 eV. A shell may have gaps between its marks, so its centre is a mean and needn't be a level. Weight in a distant band can pull a mark far out, and the centre too.", "The shares of the highest filled and the lowest empty state are means over any states that are degenerate with them. Those within 0.3 eV can differ, since a flatter band nearby can outweigh that state.", "The rest of the states lies in shells that aren't named, such as most elements' outer s, or in no orbital, as between the atoms. Most metals' empty p shells aren't projected on, so their neighbours' counts and shares take in part of that weight.", "These states are calculated without spin–orbit coupling, which would split I 5p.", "The remaining notes are on the crystal's structure and ground state.", "In a crystal of molecules, the gap in r²SCAN+rVV10 was typically 35 to 45% narrower than by G₀W₀ in our tests.", "With spin–orbit coupling a gap in r²SCAN+rVV10 is usually too narrow, so it needn't be nearer the real one than the gap without."], "structure": {"cell": {"a": 6.939, "b": 8.391, "c": 13.404, "alpha": 73.81, "beta": 82.06, "gamma": 75.06}, "sites": [["N", "2i", 0.1052, 0.2327, 0.1567], ["N", "2i", 0.1628, 0.8031, 0.6845], ["H", "2i", 0.0156, 0.3534, 0.8407], ["H", "2i", 0.1766, 0.0827, 0.4103], ["H", "2i", 0.238, 0.6597, 0.0098], ["H", "2i", 0.2702, 0.3736, 0.7427], ["H", "2i", 0.3595, 0.9081, 0.377], ["H", "2i", 0.3075, 0.1217, 0.0534], ["H", "2i", 0.3193, 0.9631, 0.5807], ["H", "2i", 0.3497, 0.1188, 0.2977], ["H", "2i", 0.4, 0.3899, 0.954], ["H", "2i", 0.4212, 0.2734, 0.4711], ["H", "2i", 0.4491, 0.5733, 0.3894], ["Rh", "2i", 0.051, 0.012, 0.2563], ["C", "2i", 0.0111, 0.3774, 0.1861], ["C", "2i", 0.0599, 0.5318, 0.1351], ["C", "2i", 0.1472, 0.6409, 0.7307], ["C", "2i", 0.202, 0.5388, 0.0514], ["C", "2i", 0.239, 0.8594, 0.199], ["C", "2i", 0.2407, 0.2395, 0.0754], ["C", "2i", 0.2617, 0.0321, 0.3468], ["C", "2i", 0.2914, 0.3909, 0.0202], ["C", "2i", 0.2837, 0.5026, 0.7046], ["C", "2i", 0.3138, 0.8308, 0.6137], ["C", "2i", 0.4402, 0.5322, 0.631], ["C", "2i", 0.4563, 0.6986, 0.5853], ["O", "2i", 0.3556, 0.7632, 0.1632], ["I", "2i", 0.0092, 0.264, 0.5944], ["I", "2i", 0.2472, 0.9962, 0.8646]], "relaxed_in": "r²SCAN+rVV10", "starting_structure": "a measured one from the Crystallography Open Database"}, "values": {"filled_shells": {"N 2p": {"electrons_per_atom": 3.4, "centre_eV": -5.52, "lower_mark_eV": -9.7, "upper_mark_eV": -2.5}, "H 1s": {"electrons_per_atom": 0.6, "centre_eV": -5.88, "lower_mark_eV": -9.6, "upper_mark_eV": -3.5}, "Rh 4d": {"electrons_per_atom": 7.7, "centre_eV": -2.79, "lower_mark_eV": -6.9, "upper_mark_eV": -0.9}, "C 2p": {"electrons_per_atom": 2.7, "centre_eV": -5.33, "lower_mark_eV": -9.1, "upper_mark_eV": -2.1}, "O 2p": {"electrons_per_atom": 4.4, "centre_eV": -6.89, "lower_mark_eV": -9.6, "upper_mark_eV": -3.8}, "I 5p": {"electrons_per_atom": 5.5, "centre_eV": -0.86, "lower_mark_eV": -2.6, "upper_mark_eV": -0.1}}, "shares_within_0.3_eV_of_the_valence_band_top_percent": {"I 5p": 84, "Rh 4d": 9, "C 2p": 5, "N 2p": 1, "the rest": 1}, "shares_within_0.3_eV_of_the_conduction_band_bottom_percent": {"C 2p": 62, "N 2p": 22, "Rh 4d": 6, "I 5p": 5, "O 2p": 1, "the rest": 4}, "shares_of_the_highest_filled_state_percent": {"I 5p": 87, "Rh 4d": 8, "C 2p": 3, "N 2p": 1, "H 1s": 1, "the rest": 1}, "shares_of_the_lowest_empty_state_percent": {"C 2p": 51, "N 2p": 20, "Rh 4d": 13, "I 5p": 8, "H 1s": 1, "the rest": 7}}, "ground_state": {"method": "r²SCAN+rVV10", "program": "our DFT code", "energy_above_hull_meV_per_atom": 212, "magnetic_order": "none"}, "run_times": {"this_property": ["Our DFT code, r²SCAN+rVV10 single point with density of states (58 atoms, 48 k-points, 315-point k-mesh for the density of states): 5.9 min on 16 vCPUs (Intel Xeon)."]}}